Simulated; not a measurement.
{"formula": "SrMg2In", "space_group": "P4/nmm", "property": "optical response and colour of a metal", "method": {"name": "r²SCAN", "program": "dft", "known_error": "In our tests on 21 metals, its reflectance near 633 nm missed the measured one by 4 percentage points in the median, but by 19 to 28 in copper, TiN and AuAl₂, and in an earlier test by 38 in VN."}, "notes": ["The spectrum is that of independent particles, without local fields or spin–orbit coupling. The free electrons' damping isn't calculated, but taken as 0.1 eV. The transitions between bands are smeared by 0.1 eV, and their lifetimes, which would smooth peaks and dips, are left out.", "A reflectance is a flat surface's at normal incidence, and the colour is that of its mirror reflection in daylight. They and ε are means over polarisations. The film is free-standing and has that mean ε, and the sunlight is AM1.5G. The sphere is far smaller than the wavelength, and a value for a range is a mean over photon energy. The dip is the lowest clear local minimum from 390 to 750 nm, and its place is only rough.", "The lowest plasmon is taken as the first energy at which ε₁ rises through zero with an ε₂ under 2, or under 5 if that zero is sharp. The strongest peak of energy loss can lie far higher. Over 8 eV ε₁ often grazes zero, so the plasmon can be many eV wide, and another zero could have counted. Its energy hasn't been tested against measurement."], "structure": {"origin_choice": 2, "cell": {"a": 4.571, "c": 11.497}, "sites": [["Sr", "2c", 0.25, 0.25, 0.2595], ["Mg", "2a", 0.75, 0.25, 0], ["Mg", "2c", 0.25, 0.25, 0.5683], ["In", "2c", 0.25, 0.25, 0.8351]], "relaxed_in": "r²SCAN", "starting_structure": "a calculated one from the Alexandria database"}, "values": {"unscreened_plasma_energy_of_free_electrons_eV": 4.16, "least_unscreened_plasma_energy_over_polarisations_eV": 1.72, "polarisation_of_plasmon_and_onset": "across c", "lowest_plasmon_eV": 10.28, "interband_onset_eV": null, "reflectance_percent": {"450 nm": 68, "550 nm": 72, "633 nm": 64, "650 nm": 64}, "permittivity_at_633_nm": {"ε1": -10, "ε2": 21}, "dip_in_reflectance": {"wavelength_nm": 650, "reflectance_percent": 64}, "interband_ε2": {"0.5 eV": 24, "0.75 eV": 26, "1 eV": 38, "1.25 eV": 41, "1.5 eV": 31, "2 eV": 21, "3 eV": 5.1, "5 eV": 2.4}, "plasmonic_quality_−ε1/ε2_at_633_nm": 0.5, "colour_CIELAB": {"L*": 87, "a*": -6, "b*": 2, "C*": 6}, "sunlight_absorbed_by_an_opaque_piece_percent": 32, "daylight_through_a_10_nm_film_percent": 25, "width_of_hyperbolic_range_eV": 0.05, "absorption_of_a_small_sphere_in_water_um2_per_um3": {"400 to 700 nm": 23, "700 to 1350 nm": 4.3}, "mean_interband_ε2_from_800_to_2500_nm": 33}, "ground_state": {"method": "r²SCAN", "program": "dft", "energy_above_hull_meV_per_atom": 79, "magnetic_order": "none"}, "notes_on_the_results": {"notes": ["The free electrons' plasma energy is 4.16 eV (5.0 across c and 1.7 along c). The plasmon is given for light polarised across c, where the crystal conducts best. With the transitions between bands, the lowest plasmon lies at 10.28 eV, where that polarisation's ε₁ rises through zero and ε₂, with the free electrons' part, is 0.21.", "Up to 8 eV, the mean ε₂ of the transitions between bands has local peaks of 42 at 1.2 eV and 6.4 at 3.5 eV. For light polarised across c, the ε₂ of the transitions between bands is already over 1 at 0.3 eV, the lowest energy that is looked at, so no onset is given. A clear window, in which it stays under 1 just above the plasmon, is looked for only where the plasmon lies under 5 eV.", "At 633 nm, by axis, ε is −6.9 + 14i across c and −18 + 34i along c. Depending on the polarisation, it reflects 60% across c and 72% along c, a contrast of 12 points.", "The absorption of a small sphere of it in water has no strong, clear peak between 0.5 and 5 eV, but rises to 211 μm² per μm³ by 5 eV. The sphere's plasmon needs ε₁ near −3.5 and a small ε₂.", "From 0.40 eV to 0.45 eV the crystal is hyperbolic: ε₁ is negative for one polarisation and positive for another, and in both larger in size than ε₂. The loss matters least at 0.43 eV, where ε is −111 + 51i across c and 36 + 35i along c. Its lower end is set by the positive ε₁, and just beyond it ε is 34 + 34i along c. Its upper end is set by the positive ε₁, and just beyond it ε is 36 + 36i along c."]}, "run_times": {"this_property": ["r²SCAN single point with independent-particle optics (8 atoms, 256 k-points, 128-point k-mesh for the optics, 122 bands, k·p interpolation between the k-points): 2.5 min on 4 vCPUs (Intel Xeon)."]}}